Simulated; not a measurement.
{"material": "amorphous Ga₀.₉Ti₀.₁O₁.₁₃N₀.₂₈ on Ge", "family": "amorphous insulators on silicon, germanium and other cubic channels", "design": {"channel": "Ge", "host": "Ga", "guest": "Ti", "share": 0.1, "nitrogen": 0.2}, "what": "one periodic stack of amorphous Ga₀.₉Ti₀.₁O₁.₁₃N₀.₂₈ and Ge(001), with two interfaces", "formula": "Ga57Ti6Ge88N21O82", "method": "A stack is periodic, with two abrupt interfaces on Ge(001), and has no native oxide, interlayer, hydrogen or fixed charge. The insulator has just enough extra anions to take the electrons of the faces' cut bonds. The insulator was melted and quenched between the faces by the learned potential PET-MAD, with every mass set to 25 u, under restraints that keep the channel whole, its back bonds free of anions, the anions apart and the film unpolarised. Then r²SCAN relaxed it for up to about eight steps at one k-point, with the channel's inner planes held, and lined up the two sides by the potentials at their atoms. The insulator's edges are medians over 6 cells of the glass alone, which PET-MAD quenched and r²SCAN relaxed. They are from PBE0 with 1/ε∞ of exact exchange, in one snapshot of PET-MAD's zero-point and 300 K vibrations. The channel's edges are HSE06's at r²SCAN's lattice, with the valence edge raised as spin–orbit coupling raises r²SCAN's. The code is our DFT code, but for the channel's lattice and spin–orbit shift and the glass's ε∞, which are VASP's.", "check_against_measurements": {"summary": "This method failed its check, against internal photoemission from one group on 12 channels and photoemission from seven groups on silicon. Between channels, a change in the insulator's conduction edge over the channel's valence edge was 0.68 eV off (root mean square), where 0.5 was allowed and predicting no change gives 0.70. A change of insulator was 0.69 eV off for electrons, against 0.64, and 0.87 for holes, against 0.92. Without silica, both were about twice as far off as predicting no change. Against internal photoemission, the conduction edges of insulators other than silica lay 0.5 eV too low on silicon, on average, and 0.5 eV too high on germanium. Barriers for holes were 0.7 eV too high on average, and Al₂O₃'s and HfO₂'s on silicon 0.9 to 2.3 eV too high. Nine of the alloy channels weren't compared, SiGe among them. The channel's gap, which the barrier for electrons subtracts, is unchecked, as are the density, the permittivity and the bonds.", "properties": {}}, "caveats": ["The potential feels no long-range field, and it sets where the ions near the interface end up, and so the interface's dipole. Melting eight pairs again in r²SCAN moved their mean barriers by up to 0.7 eV, and the standard errors leave that out.", "A stack has a gap if r²SCAN gives it over 0.3 eV at its one k-point. The others are averaged in, and the mean is unsound if they are the majority.", "By our own rule, a cell is partly crystallised if its cations' strongest Bragg peak is over half a perfect crystal's. Glassy ones have 0.15 to 0.4 of it, and some lie between.", "The hybrid's gaps of these glasses can miss those of real films by about 2 eV either way. Silica's is 9.9 eV against a measured 8.9 (Afanas'ev and Stesmans, 2000)."], "this_stack": {"electron_barrier_ev": 0.064, "hole_barrier_ev": 3.278, "r2scan_gap_at_one_k_point_ev": 0.207}, "mean_of_all_stacks": {"electron_barrier_ev": 0.515, "hole_barrier_ev": 2.828, "percent_with_a_gap": 90.0}, "partly_crystallised": false, "strongest_bragg_peak_of_the_cations": 0.247, "mean_atom_of_the_channel_faces": {"bonds_to_insulator_anions": 1.875, "bonds_to_insulator_cations": 0.125, "bonds_along_the_face": 0.125, "share_with_under_four_bonds": 0.0}, "largest_force_left_ev_angstrom": 0.062, "quench_ps": 14.1, "structure_from_learned_potential": {"lattice_angstrom": [[11.361, 0.0, 0.0], [0.0, 11.361, 0.0], [0.0, 0.0, 33.886]], "sites_fractional": [["Ge", 0.0336, 0.0382, 0.417], ["Ge", 0.2021, 0.1923, 0.4174], ["Ge", 0.0125, 0.4837, 0.4147], ["Ge", 0.2857, 0.7758, 0.4262], ["Ge", 0.4802, 0.998, 0.4241], ["Ge", 0.7844, 0.2934, 0.4228], ["Ge", 0.5017, 0.5355, 0.4202], ["Ge", 0.7341, 0.7082, 0.4253], ["Ge", 0.137, 0.3615, 0.3747], ["Ge", 0.3705, 0.1216, 0.377], ["Ge", 0.1292, 0.8727, 0.3816], ["Ge", 0.377, 0.643, 0.3745], ["Ge", 0.6236, 0.3865, 0.3812], ["Ge", 0.8771, 0.136, 0.3784], ["Ge", 0.6325, 0.8765, 0.3845], ["Ge", 0.8761, 0.6171, 0.3775], ["Ge", 0.0007, 0.251, 0.3338], ["Ge", 0.2483, 0.9949, 0.3355], ["Ge", 0.0001, 0.7511, 0.338], ["Ge", 0.2552, 0.5031, 0.3363], ["Ge", 0.5013, 0.2532, 0.3384], ["Ge", 0.7512, 0.0013, 0.3388], ["Ge", 0.5099, 0.7615, 0.3358], ["Ge", 0.7488, 0.4983, 0.3353], ["Ge", 0.125, 0.125, 0.2934], ["Ge", 0.375, 0.375, 0.2934], ["Ge", 0.125, 0.625, 0.2934], ["Ge", 0.375, 0.875, 0.2934], ["Ge", 0.625, 0.125, 0.2934], ["Ge", 0.875, 0.375, 0.2934], ["Ge", 0.625, 0.625, 0.2934], ["Ge", 0.875, 0.875, 0.2934], ["Ge", 0.0, 0.0, 0.2514], ["Ge", 0.25, 0.25, 0.2514], ["Ge", 0.0, 0.5, 0.2514], ["Ge", 0.25, 0.75, 0.2514], ["Ge", 0.5, 0.0, 0.2514], ["Ge", 0.75, 0.25, 0.2514], ["Ge", 0.5, 0.5, 0.2514], ["Ge", 0.75, 0.75, 0.2514], ["Ge", 0.125, 0.375, 0.2095], ["Ge", 0.375, 0.125, 0.2095], ["Ge", 0.125, 0.875, 0.2095], ["Ge", 0.375, 0.625, 0.2095], ["Ge", 0.625, 0.375, 0.2095], ["Ge", 0.875, 0.125, 0.2095], ["Ge", 0.625, 0.875, 0.2095], ["Ge", 0.875, 0.625, 0.2095], ["Ge", 0.0, 0.25, 0.1676], ["Ge", 0.25, 0.0, 0.1676], ["Ge", 0.0, 0.75, 0.1676], ["Ge", 0.25, 0.5, 0.1676], ["Ge", 0.5, 0.25, 0.1676], ["Ge", 0.75, 0.0, 0.1676], ["Ge", 0.5, 0.75, 0.1676], ["Ge", 0.75, 0.5, 0.1676], ["Ge", 0.125, 0.125, 0.1257], ["Ge", 0.375, 0.375, 0.1257], ["Ge", 0.125, 0.625, 0.1257], ["Ge", 0.375, 0.875, 0.1257], ["Ge", 0.625, 0.125, 0.1257], ["Ge", 0.875, 0.375, 0.1257], ["Ge", 0.625, 0.625, 0.1257], ["Ge", 0.875, 0.875, 0.1257], ["Ge", 0.0118, 0.9963, 0.0832], ["Ge", 0.2555, 0.2403, 0.0828], ["Ge", 0.002, 0.5008, 0.0839], ["Ge", 0.2509, 0.7483, 0.0812], ["Ge", 0.4999, 0.0003, 0.0815], ["Ge", 0.7466, 0.2529, 0.0822], ["Ge", 0.5113, 0.4933, 0.0809], ["Ge", 0.7468, 0.7473, 0.0841], ["Ge", 0.131, 0.3726, 0.0455], ["Ge", 0.3747, 0.1159, 0.0354], ["Ge", 0.1351, 0.878, 0.0357], ["Ge", 0.3842, 0.6206, 0.0417], ["Ge", 0.6336, 0.3706, 0.0315], ["Ge", 0.8849, 0.1291, 0.0471], ["Ge", 0.6256, 0.871, 0.0415], ["Ge", 0.8706, 0.6216, 0.0425], ["Ge", 0.9928, 0.2657, 0.0038], ["Ge", 0.2836, 0.9693, 0.9852], ["Ge", 0.9659, 0.7761, 0.0039], ["Ge", 0.2769, 0.4705, 0.0041], ["Ge", 0.4799, 0.2573, 0.9893], ["Ge", 0.7766, 0.9896, 0.0082], ["Ge", 0.4948, 0.7534, 0.9975], ["Ge", 0.7976, 0.4794, 0.9896], ["Ga", 0.0155, 0.88, 0.6316], ["O", 0.8699, 0.7819, 0.8096], ["O", 0.2343, 0.2027, 0.4671], ["O", 0.6083, 0.4778, 0.883], ["Ga", 0.6084, 0.0079, 0.8611], ["N", 0.2794, 0.707, 0.4747], ["O", 0.8008, 0.0884, 0.6895], ["O", 0.7229, 0.7466, 0.6006], ["Ga", 0.2967, 0.2701, 0.5101], ["O", 0.1622, 0.8873, 0.6076], ["O", 0.5884, 0.4319, 0.5676], ["O", 0.6444, 0.1589, 0.7467], ["Ti", 0.657, 0.615, 0.9159], ["Ga", 0.2274, 0.4203, 0.9156], ["Ti", 0.08, 0.4501, 0.5388], ["Ga", 0.0935, 0.1768, 0.5482], ["Ga", 0.2816, 0.7887, 0.6287], ["O", 0.0177, 0.1771, 0.5977], ["N", 0.1711, 0.3082, 0.7373], ["O", 0.8002, 0.523, 0.6154], ["O", 0.8827, 0.3407, 0.7573], ["Ga", 0.4269, 0.9578, 0.6604], ["O", 0.9948, 0.5783, 0.5253], ["O", 0.0716, 0.4184, 0.5902], ["N", 0.7388, 0.2567, 0.4716], ["O", 0.5063, 0.9382, 0.7199], ["O", 0.4397, 0.3319, 0.8517], ["O", 0.3588, 0.0418, 0.6165], ["N", 0.3961, 0.8599, 0.9717], ["Ga", 0.8723, 0.1159, 0.5902], ["N", 0.2038, 0.5128, 0.96], ["O", 0.2943, 0.5474, 0.7607], ["Ga", 0.5947, 0.6496, 0.5051], ["Ga", 0.474, 0.8322, 0.923], ["O", 0.4982, 0.5918, 0.8195], ["N", 0.605, 0.6321, 0.4477], ["Ga", 0.505, 0.2285, 0.8159], ["O", 0.509, 0.2184, 0.6035], ["O", 0.8786, 0.6557, 0.7394], ["O", 0.5287, 0.4604, 0.7418], ["O", 0.3862, 0.4702, 0.4464], ["O", 0.8772, 0.1044, 0.535], ["N", 0.7486, 0.525, 0.8045], ["N", 0.7453, 0.1886, 0.6148], ["Ga", 0.5006, 0.8578, 0.5725], ["Ga", 0.2486, 0.002, 0.5721], ["N", 0.7886, 0.5367, 0.9379], ["Ga", 0.9926, 0.7484, 0.7696], ["O", 0.6599, 0.2892, 0.8107], ["O", 0.0165, 0.2976, 0.519], ["Ga", 0.077, 0.5411, 0.8434], ["O", 0.0729, 0.4696, 0.8957], ["O", 0.6227, 0.7133, 0.7625], ["Ga", 0.2673, 0.1824, 0.7636], ["O", 0.3613, 0.406, 0.5932], ["Ga", 0.7133, 0.407, 0.8458], ["Ga", 0.7463, 0.5018, 0.5644], ["Ga", 0.8009, 0.6605, 0.8368], ["N", 0.5095, 0.2058, 0.9386], ["O", 0.8894, 0.9586, 0.6063], ["Ti", 0.6462, 0.2805, 0.5758], ["Ga", 0.339, 0.5182, 0.6309], ["Ga", 0.0735, 0.3012, 0.628], ["O", 0.1018, 0.0137, 0.5386], ["O", 0.6785, 0.3203, 0.6914], ["O", 0.581, 0.9536, 0.9115], ["O", 0.1125, 0.5378, 0.4483], ["O", 0.032, 0.9321, 0.6863], ["O", 0.9224, 0.5806, 0.8605], ["O", 0.2829, 0.4793, 0.6829], ["Ga", 0.269, 0.3179, 0.6888], ["O", 0.288, 0.8747, 0.679], ["Ga", 0.7753, 0.2098, 0.7768], ["O", 0.8782, 0.8426, 0.533], ["N", 0.7372, 0.6142, 0.5271], ["O", 0.9868, 0.9199, 0.7693], ["Ga", 0.3805, 0.8215, 0.4986], ["Ga", 0.133, 0.1427, 0.924], ["O", 0.9865, 0.6866, 0.9625], ["Ga", 0.632, 0.0979, 0.9336], ["O", 0.1728, 0.1502, 0.8085], ["N", 0.2447, 0.26, 0.8977], ["Ti", 0.5551, 0.2967, 0.7228], ["O", 0.9696, 0.1287, 0.7451], ["O", 0.2503, 0.641, 0.6164], ["O", 0.8393, 0.3425, 0.8724], ["O", 0.7979, 0.3472, 0.555], ["O", 0.4604, 0.3064, 0.5095], ["N", 0.2603, 0.1767, 0.5566], ["N", 0.2179, 0.247, 0.6448], ["O", 0.1504, 0.7678, 0.7503], ["O", 0.3976, 0.7883, 0.7902], ["Ga", 0.7783, 0.8749, 0.5754], ["O", 0.8699, 0.8856, 0.984], ["Ga", 0.7463, 0.749, 0.7274], ["Ga", 0.2602, 0.5413, 0.4749], ["Ga", 0.1718, 0.4447, 0.771], ["O", 0.4848, 0.5456, 0.656], ["O", 0.9071, 0.3856, 0.4368], ["Ga", 0.4868, 0.8038, 0.746], ["O", 0.4832, 0.1118, 0.8533], ["O", 0.5295, 0.0867, 0.4623], ["O", 0.0702, 0.1799, 0.9711], ["O", 0.2065, 0.0337, 0.7457], ["O", 0.6359, 0.901, 0.8214], ["N", 0.2461, 0.4362, 0.5197], ["Ga", 0.5291, 0.6993, 0.6593], ["Ga", 0.8678, 0.1694, 0.8711], ["O", 0.9735, 0.9961, 0.4622], ["O", 0.8455, 0.7404, 0.4594], ["O", 0.57, 0.0416, 0.6635], ["N", 0.3794, 0.8954, 0.4466], ["Ga", 0.4057, 0.5395, 0.7124], ["O", 0.7221, 0.1116, 0.8846], ["Ga", 0.0069, 0.2736, 0.7237], ["N", 0.4216, 0.7829, 0.8744], ["O", 0.4204, 0.2264, 0.7705], ["Ga", 0.6013, 0.5563, 0.7788], ["O", 0.4579, 0.5792, 0.5248], ["O", 0.6805, 0.7067, 0.8692], ["Ga", 0.5879, 0.2092, 0.4893], ["O", 0.3536, 0.8985, 0.5478], ["O", 0.9444, 0.7382, 0.6408], ["Ga", 0.874, 0.6808, 0.5095], ["O", 0.6329, 0.9585, 0.5799], ["O", 0.4292, 0.2759, 0.6945], ["Ga", 0.9076, 0.9937, 0.7168], ["Ga", 0.2854, 0.6966, 0.8766], ["Ga", 0.7904, 0.9268, 0.7949], ["O", 0.9548, 0.2933, 0.6721], ["Ga", 0.409, 0.2197, 0.8951], ["Ga", 0.1376, 0.2514, 0.8518], ["Ga", 0.5251, 0.7601, 0.834], ["O", 0.1895, 0.6615, 0.8306], ["N", 0.7678, 0.9119, 0.7378], ["Ti", 0.4289, 0.4403, 0.5442], ["N", 0.0263, 0.1583, 0.879], ["O", 0.1711, 0.7436, 0.9084], ["N", 0.4566, 0.8148, 0.6263], ["O", 0.1433, 0.3959, 0.8233], ["Ga", 0.908, 0.4686, 0.9048], ["O", 0.6392, 0.1728, 0.5393], ["N", 0.5625, 0.6965, 0.9509], ["Ga", 0.6065, 0.0871, 0.614], ["O", 0.3222, 0.5296, 0.8848], ["O", 0.825, 0.0887, 0.811], ["O", 0.9084, 0.3713, 0.9747], ["Ga", 0.1252, 0.6427, 0.9443], ["O", 0.439, 0.6982, 0.7086], ["Ga", 0.1733, 0.9015, 0.7148], ["Ga", 0.0736, 0.0513, 0.7803], ["Ga", 0.8791, 0.5046, 0.7694], ["Ga", 0.8515, 0.2592, 0.5124], ["Ga", 0.9624, 0.9722, 0.5143], ["Ga", 0.7939, 0.2365, 0.6657], ["Ga", 0.3386, 0.2176, 0.6066], ["Ga", 0.4579, 0.4892, 0.8603], ["O", 0.6889, 0.6998, 0.6788], ["Ti", 0.8042, 0.6664, 0.636], ["O", 0.3716, 0.3673, 0.9786], ["O", 0.2368, 0.0255, 0.9394], ["O", 0.0339, 0.5527, 0.7827], ["O", 0.5334, 0.7978, 0.5213], ["Ga", 0.2656, 0.6944, 0.7829], ["O", 0.7313, 0.0947, 0.9736], ["Ga", 0.6525, 0.0217, 0.7124]]}, "structure_after_r2scan": {"lattice_angstrom": [[11.361, 0.0, 0.0], [0.0, 11.361, 0.0], [0.0, 0.0, 33.886]], "sites_fractional": [["Ge", 0.028, 0.0388, 0.4171], ["Ge", 0.197, 0.1916, 0.4176], ["Ge", 0.0034, 0.4783, 0.4174], ["Ge", 0.2781, 0.7731, 0.4252], ["Ge", 0.472, 0.9959, 0.4242], ["Ge", 0.7734, 0.2894, 0.4222], ["Ge", 0.4946, 0.5334, 0.4207], ["Ge", 0.726, 0.708, 0.4257], ["Ge", 0.133, 0.3636, 0.3757], ["Ge", 0.3664, 0.1221, 0.3769], ["Ge", 0.1232, 0.8733, 0.3813], ["Ge", 0.3732, 0.6418, 0.374], ["Ge", 0.6174, 0.3851, 0.3808], ["Ge", 0.8724, 0.1348, 0.3782], ["Ge", 0.6282, 0.8779, 0.3848], ["Ge", 0.8726, 0.6169, 0.3788], ["Ge", 0.999, 0.2505, 0.3345], ["Ge", 0.2466, 0.9936, 0.3358], ["Ge", 0.9976, 0.7488, 0.3379], ["Ge", 0.2525, 0.5014, 0.3362], ["Ge", 0.4983, 0.251, 0.3377], ["Ge", 0.7491, 0.0002, 0.3384], ["Ge", 0.508, 0.7606, 0.3364], ["Ge", 0.7471, 0.4976, 0.336], ["Ge", 0.125, 0.125, 0.2934], ["Ge", 0.375, 0.375, 0.2934], ["Ge", 0.125, 0.625, 0.2934], ["Ge", 0.375, 0.875, 0.2934], ["Ge", 0.625, 0.125, 0.2934], ["Ge", 0.875, 0.375, 0.2934], ["Ge", 0.625, 0.625, 0.2934], ["Ge", 0.875, 0.875, 0.2934], ["Ge", 0.0, 0.0, 0.2514], ["Ge", 0.25, 0.25, 0.2514], ["Ge", 0.0, 0.5, 0.2514], ["Ge", 0.25, 0.75, 0.2514], ["Ge", 0.5, 0.0, 0.2514], ["Ge", 0.75, 0.25, 0.2514], ["Ge", 0.5, 0.5, 0.2514], ["Ge", 0.75, 0.75, 0.2514], ["Ge", 0.125, 0.375, 0.2095], ["Ge", 0.375, 0.125, 0.2095], ["Ge", 0.125, 0.875, 0.2095], ["Ge", 0.375, 0.625, 0.2095], ["Ge", 0.625, 0.375, 0.2095], ["Ge", 0.875, 0.125, 0.2095], ["Ge", 0.625, 0.875, 0.2095], ["Ge", 0.875, 0.625, 0.2095], ["Ge", 0.0, 0.25, 0.1676], ["Ge", 0.25, 0.0, 0.1676], ["Ge", 0.0, 0.75, 0.1676], ["Ge", 0.25, 0.5, 0.1676], ["Ge", 0.5, 0.25, 0.1676], ["Ge", 0.75, 0.0, 0.1676], ["Ge", 0.5, 0.75, 0.1676], ["Ge", 0.75, 0.5, 0.1676], ["Ge", 0.125, 0.125, 0.1257], ["Ge", 0.375, 0.375, 0.1257], ["Ge", 0.125, 0.625, 0.1257], ["Ge", 0.375, 0.875, 0.1257], ["Ge", 0.625, 0.125, 0.1257], ["Ge", 0.875, 0.375, 0.1257], ["Ge", 0.625, 0.625, 0.1257], ["Ge", 0.875, 0.875, 0.1257], ["Ge", 0.0099, 0.9973, 0.0835], ["Ge", 0.2537, 0.2421, 0.0836], ["Ge", 0.0006, 0.5027, 0.0852], ["Ge", 0.2489, 0.7502, 0.0817], ["Ge", 0.4977, 0.0021, 0.0821], ["Ge", 0.745, 0.2535, 0.083], ["Ge", 0.5091, 0.4954, 0.0813], ["Ge", 0.7453, 0.748, 0.0845], ["Ge", 0.1288, 0.3754, 0.0468], ["Ge", 0.3711, 0.1186, 0.0358], ["Ge", 0.1314, 0.8782, 0.0354], ["Ge", 0.3813, 0.6235, 0.042], ["Ge", 0.6302, 0.3711, 0.0322], ["Ge", 0.8811, 0.1294, 0.0476], ["Ge", 0.6226, 0.8724, 0.0419], ["Ge", 0.8695, 0.6216, 0.0434], ["Ge", 0.9904, 0.2677, 0.0064], ["Ge", 0.2788, 0.9739, 0.9871], ["Ge", 0.9615, 0.7753, 0.0046], ["Ge", 0.271, 0.4757, 0.0052], ["Ge", 0.4735, 0.2622, 0.9912], ["Ge", 0.7723, 0.9913, 0.0086], ["Ge", 0.4889, 0.7591, 0.9986], ["Ge", 0.7938, 0.4787, 0.9923], ["Ga", 0.996, 0.8814, 0.6309], ["O", 0.8501, 0.786, 0.8077], ["O", 0.2241, 0.1974, 0.468], ["O", 0.6006, 0.488, 0.883], ["Ga", 0.6034, 0.0166, 0.8605], ["N", 0.2677, 0.7038, 0.4739], ["O", 0.7799, 0.0952, 0.6903], ["O", 0.704, 0.7455, 0.5992], ["Ga", 0.2852, 0.2684, 0.5104], ["O", 0.1435, 0.8872, 0.6078], ["O", 0.5755, 0.4321, 0.5685], ["O", 0.62, 0.1658, 0.7456], ["Ti", 0.6537, 0.6213, 0.9183], ["Ga", 0.2202, 0.4257, 0.9166], ["Ti", 0.0678, 0.4494, 0.5364], ["Ga", 0.0779, 0.1767, 0.5478], ["Ga", 0.2615, 0.7891, 0.6289], ["O", 0.0004, 0.1775, 0.5973], ["N", 0.1507, 0.309, 0.7378], ["O", 0.7865, 0.522, 0.6155], ["O", 0.8609, 0.3439, 0.7568], ["Ga", 0.4073, 0.9589, 0.6594], ["O", 0.9813, 0.5801, 0.5274], ["O", 0.0612, 0.4152, 0.5879], ["N", 0.7244, 0.256, 0.4712], ["O", 0.4841, 0.9455, 0.7206], ["O", 0.4336, 0.3416, 0.8532], ["O", 0.3392, 0.0423, 0.6165], ["N", 0.3917, 0.8664, 0.9726], ["Ga", 0.8552, 0.1163, 0.5891], ["N", 0.1963, 0.5166, 0.961], ["O", 0.2758, 0.5491, 0.7606], ["Ga", 0.5828, 0.6494, 0.5051], ["Ga", 0.4671, 0.8369, 0.9233], ["O", 0.4864, 0.6048, 0.8204], ["N", 0.5961, 0.6322, 0.4481], ["Ga", 0.4893, 0.2365, 0.8162], ["O", 0.4925, 0.2178, 0.6031], ["O", 0.8587, 0.6577, 0.7388], ["O", 0.5131, 0.4648, 0.7428], ["O", 0.3807, 0.4681, 0.4479], ["O", 0.8629, 0.1042, 0.5342], ["N", 0.7333, 0.5321, 0.8053], ["N", 0.7285, 0.188, 0.6143], ["Ga", 0.4831, 0.8566, 0.5723], ["Ga", 0.2318, 0.0016, 0.571], ["N", 0.7803, 0.5368, 0.941], ["Ga", 0.9704, 0.754, 0.7677], ["O", 0.6458, 0.2959, 0.8105], ["O", 0.0033, 0.2965, 0.518], ["Ga", 0.065, 0.5446, 0.8437], ["O", 0.0641, 0.4802, 0.8972], ["O", 0.6022, 0.718, 0.7605], ["Ga", 0.2453, 0.1845, 0.7651], ["O", 0.3468, 0.4056, 0.5938], ["Ga", 0.7008, 0.4124, 0.8461], ["Ga", 0.7332, 0.4996, 0.5644], ["Ga", 0.7891, 0.6666, 0.838], ["N", 0.5022, 0.2111, 0.94], ["O", 0.869, 0.9596, 0.6065], ["Ti", 0.6301, 0.2796, 0.5748], ["Ga", 0.319, 0.5154, 0.6315], ["Ga", 0.0573, 0.3018, 0.6269], ["O", 0.0855, 0.0129, 0.5391], ["O", 0.6612, 0.3263, 0.6895], ["O", 0.572, 0.9597, 0.9104], ["O", 0.0962, 0.5142, 0.4562], ["O", 0.0118, 0.936, 0.6854], ["O", 0.9119, 0.5841, 0.86], ["O", 0.2645, 0.4785, 0.6838], ["Ga", 0.2503, 0.3175, 0.6894], ["O", 0.2692, 0.8767, 0.6793], ["Ga", 0.7528, 0.2098, 0.776], ["O", 0.8638, 0.8433, 0.5334], ["N", 0.7248, 0.6123, 0.5273], ["O", 0.9679, 0.9231, 0.7664], ["Ga", 0.3679, 0.8192, 0.498], ["Ga", 0.1317, 0.1491, 0.9268], ["O", 0.9758, 0.6883, 0.9621], ["Ga", 0.6214, 0.1007, 0.9347], ["O", 0.1469, 0.1524, 0.8095], ["N", 0.2375, 0.2655, 0.8983], ["Ti", 0.5403, 0.3039, 0.7217], ["O", 0.9488, 0.1329, 0.745], ["O", 0.2303, 0.64, 0.6193], ["O", 0.8267, 0.3531, 0.8747], ["O", 0.7827, 0.3446, 0.5543], ["O", 0.4493, 0.3046, 0.5113], ["N", 0.2443, 0.1757, 0.5568], ["N", 0.2011, 0.2479, 0.6448], ["O", 0.1293, 0.7707, 0.7497], ["O", 0.3739, 0.7938, 0.788], ["Ga", 0.7606, 0.875, 0.5746], ["O", 0.8659, 0.8857, 0.9856], ["Ga", 0.7262, 0.7498, 0.725], ["Ga", 0.2525, 0.5383, 0.4751], ["Ga", 0.1536, 0.4455, 0.7711], ["O", 0.4656, 0.5436, 0.6567], ["O", 0.8946, 0.3809, 0.4371], ["Ga", 0.4658, 0.807, 0.7436], ["O", 0.4765, 0.1198, 0.8539], ["O", 0.5113, 0.0844, 0.4641], ["O", 0.0725, 0.1832, 0.9743], ["O", 0.1866, 0.037, 0.746], ["O", 0.6125, 0.9001, 0.8215], ["N", 0.2375, 0.4341, 0.5203], ["Ga", 0.5082, 0.6979, 0.658], ["Ga", 0.8589, 0.1887, 0.882], ["O", 0.9621, 0.9989, 0.4618], ["O", 0.836, 0.7401, 0.4604], ["O", 0.5517, 0.0403, 0.6624], ["N", 0.3725, 0.8906, 0.4459], ["Ga", 0.3885, 0.5399, 0.7123], ["O", 0.7144, 0.121, 0.886], ["Ga", 0.9866, 0.277, 0.7235], ["N", 0.4056, 0.7911, 0.875], ["O", 0.3952, 0.2327, 0.7733], ["Ga", 0.5858, 0.5637, 0.7794], ["O", 0.4467, 0.5797, 0.526], ["O", 0.6893, 0.7143, 0.8759], ["Ga", 0.5755, 0.2069, 0.4892], ["O", 0.3366, 0.8958, 0.5476], ["O", 0.9237, 0.7409, 0.6416], ["Ga", 0.8618, 0.6804, 0.5103], ["O", 0.6151, 0.9572, 0.5802], ["O", 0.4109, 0.2777, 0.6957], ["Ga", 0.8868, 0.9969, 0.7161], ["Ga", 0.2712, 0.7019, 0.877], ["Ga", 0.7611, 0.9239, 0.792], ["O", 0.9375, 0.2964, 0.6715], ["Ga", 0.4031, 0.227, 0.8963], ["Ga", 0.1256, 0.256, 0.8534], ["Ga", 0.4908, 0.777, 0.8303], ["O", 0.1761, 0.664, 0.8307], ["N", 0.7459, 0.9122, 0.7352], ["Ti", 0.4146, 0.4404, 0.5444], ["N", 0.0163, 0.1708, 0.8842], ["O", 0.1558, 0.747, 0.9083], ["N", 0.436, 0.8145, 0.626], ["O", 0.1304, 0.3995, 0.8242], ["Ga", 0.8987, 0.4813, 0.9062], ["O", 0.6248, 0.1686, 0.5393], ["N", 0.5536, 0.7044, 0.951], ["Ga", 0.5899, 0.0875, 0.6132], ["O", 0.3128, 0.5368, 0.8856], ["O", 0.7881, 0.08, 0.8067], ["O", 0.9031, 0.3702, 0.9773], ["Ga", 0.1136, 0.6427, 0.9438], ["O", 0.4181, 0.6995, 0.7076], ["Ga", 0.1524, 0.9065, 0.714], ["Ga", 0.052, 0.0544, 0.7793], ["Ga", 0.8611, 0.5074, 0.7694], ["Ga", 0.8389, 0.2594, 0.5112], ["Ga", 0.9477, 0.972, 0.5135], ["Ga", 0.7769, 0.2403, 0.6644], ["Ga", 0.322, 0.218, 0.6063], ["Ga", 0.4499, 0.5, 0.8615], ["O", 0.6683, 0.6991, 0.6772], ["Ti", 0.7853, 0.6668, 0.635], ["O", 0.3657, 0.372, 0.9799], ["O", 0.235, 0.031, 0.9407], ["O", 0.0167, 0.5514, 0.7821], ["O", 0.5201, 0.7971, 0.5218], ["Ga", 0.243, 0.6958, 0.7817], ["O", 0.7296, 0.0925, 0.972], ["Ga", 0.6308, 0.0261, 0.7113]]}, "definitions": "The barrier for holes is the channel's valence edge less the insulator's, and that for electrons is the insulator's conduction edge less the channel's. By our own rule, the glass's valence edge passes over one filled level for every 20 anions, which in oxides usually puts it 0.2 to 0.7 eV under the highest, and with nitrogen can put it further. Its conduction edge passes over up to as many empty levels that are spread over fewer than ten atoms.", "run_times": ["r²SCAN and HSE06 on the channel's crystal in our DFT code (8 atoms): 44 s on 16 vCPUs (Intel Xeon).", "melt, quench and vibrations of the glass with PET-MAD, 6 runs (123 atoms): 1,016 to 3,246 s each on 4 vCPUs (AMD EPYC, Intel Xeon).", "r²SCAN relaxation of the glass in our DFT code, 6 runs (123 atoms): 162 to 761 s each on 16 vCPUs (AMD EPYC, Intel Xeon).", "levels of the glass in our DFT code, once with HSE06 and twice with dielectric-dependent PBE0, 6 runs (123 atoms): 412 to 1,396 s each on 16 vCPUs (AMD EPYC, Intel Xeon).", "melt and quench of the insulator on the channel with PET-MAD, 10 runs (254 atoms): 1,051 to 1,537 s each on 16 vCPUs (AMD EPYC).", "r²SCAN relaxation of the stack in our DFT code, 10 runs (254 atoms): 310 to 582 s each on 16 vCPUs (AMD EPYC, Intel Xeon)."]}